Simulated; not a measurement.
{"formula": "TlYI4", "space_group": "C2/m", "property": "refractive index and optical absorption", "method": {"name": "r²SCAN+rVV10 by independent particles, moved to HSE06's gap, without excitons, local fields, phonons or spin–orbit coupling", "program": "dft", "known_error": "In our tests on 54 crystals with direct gaps over 1.2 eV, it missed the refractive index measured below the gap by 3% on average, while Abbe numbers were about a quarter too high, and absorption near the edge was often only half the measured."}, "notes": ["Local fields would lower the index and the absorption most for light polarised perpendicular to its layers. In our tests on four layered semiconductors, that index less the one within the layers was 0.2 to 0.6 too high, so a large birefringence may be half the real one, and a small one many times too small or of the wrong sign. If p, d or f levels of Tl and I form a band edge, spin–orbit coupling mixes them, which can brighten a weak or forbidden transition, though not one that parity forbids, and can shrink the spread between polarisations.", "The onsets share the error of HSE06's gap. In our tests on 150 semiconductors to which it gave 1 to 4 eV, HSE06 missed the measured gap by 0.3 eV on average, and was up to about 1 eV too narrow in ionic ones.", "In our tests on five halides of Tl or Pb, HSE06's gap with the coupling was 0.4 to 1.0 eV narrower than the measured one.", "Coordinates of k are in the reciprocal axes of the conventional cell.", "The remaining notes are on the crystal's structure and ground state.", "The gap of a halide in r²SCAN+rVV10 is typically 25 to 35% too narrow, by our tests.", "With spin–orbit coupling a gap in r²SCAN+rVV10 is usually too narrow, so it needn't be nearer the real one than the gap without."], "caution": "Some of these results are doubtful; see the notes after them.", "structure": {"cell": {"a": 13.949, "b": 4.427, "c": 8.564, "beta": 103.54}, "sites": [["Tl", "2a", 0, 0, 0], ["Y", "2d", 0, 0.5, 0.5], ["I", "4i", 0.1259, 0, 0.4002], ["I", "4i", 0.3652, 0, 0.1732]], "relaxed_in": "r²SCAN+rVV10", "starting_structure": "a calculated one from the Alexandria database"}, "values": {"refractive_index_at_long_wavelengths": 2.15, "electronic_permittivity": 4.64, "refractive_index_at_589_nm": 2.27, "refractive_index_at_589_nm_by_polarisation": {"perpendicular to the bc plane": 2.2, "along b": 2.24, "along c": 2.37}, "birefringence_at_long_wavelengths": 0.129, "birefringence_at_589_nm": 0.172, "abbe_number": null, "onset_of_direct_absorption_at_1_per_μm_eV": 3.08, "onset_above_band_gap_eV": 0.62, "onset_of_direct_absorption_at_10_per_μm_eV": 3.9, "direct_absorption_at_589_nm_per_μm": 0, "efficiency_of_an_ideal_solar_cell_0.5_μm_thick_by_direct_absorption_percent": 3.5}, "ground_state": {"method": "r²SCAN+rVV10", "program": "dft", "energy_above_hull_meV_per_atom": 43, "magnetic_order": "none"}, "notes_on_the_results": {"notes": ["Every transition is moved up by 0.49 eV, which makes the least direct gap 2.72 eV, as in HSE06. The band gap in HSE06 is 2.46 eV, and without phonons nothing is absorbed between the two.", "The transition across r²SCAN+rVV10's least direct gap, at the zone-boundary point k = (0, 0, 0.5), is weak: its Kane energy 2|p|²/m is 0.09 eV, as a mean over polarisations. The first transition at that point whose mean Kane energy is 1 eV or more lies 1.14 eV higher.", "Direct absorption that is under 1 per μm, but can still matter in a thick piece, begins at the least direct gap of 2.72 eV.", "Some polarisation reaches 1 per μm at 2.80 eV, and at 3.85 eV all of them do, a spread of 1.04 eV. The first polarisation lies at 32° from a and the last at 33° from a, 66° apart. In between, the strongest absorption falls back to 1.5 per μm, at 3.36 eV.", "Up to 10 eV, the mean ε₂, smoothed by 0.1 eV, has peaks of 4.5 at 4.0 eV, 6.5 at 5.5 eV and 7.7 at 6.4 eV.", "The mean index rises by 0.0988 from 656 to 486 nm, for an Abbe number of 12.8, which doesn't count, since the crystal absorbs at or near those wavelengths.", "Sunlight (AM1.5G) offers 6.7 mA/cm² above the band gap of 2.46 eV, of which a film 500 nm thick on a mirror, with no reflection at its front, absorbs 1.8 by direct transitions. With only the radiative loss of a perfect absorber with that gap, a film's efficiency would be 3.5%.", "Spin–orbit coupling, which is left out, narrows the least direct gap by 0.19 eV, and may move the onsets by as much."]}, "run_times": {"this_property": ["HSE06 single point with band energies (6 atoms, 36 k-points, bands at 2 k-points): 17 s on 16 vCPUs (Intel Xeon).", "r²SCAN+rVV10 single point with independent-particle optics (6 atoms, 80 k-points, 94 bands, k·p interpolation between the k-points): 93 s on 4 vCPUs (Intel Xeon).", "r²SCAN+rVV10 single point with independent-particle optics (6 atoms, 80 k-points, 1 k-point for the optics, 20 empty bands): 41 s on 4 vCPUs (Intel Xeon).", "Together these used 13 vCPU-minutes."]}}